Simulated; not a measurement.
{"material": "amorphous In₅₉Sn₄₁ oxide", "family": "amorphous oxide semiconductors", "design": {"base": "Sn", "second": "In", "second_percent": 59, "third": null, "third_percent": 0, "fourth": null, "fourth_percent": 0}, "nominal_atomic_percent": {"In": 21.81, "O": 63.03, "Sn": 15.16}, "method": "One cell of this glass, which learned potentials quenched from the melt and DFT then relaxed. One cell's values scatter about the glass's. Springs kept the hot anions from pairing. So fast a quench leaves more disorder than a real glass has, and the composition may really crystallise or unmix. VASP then calculated the cells in r²SCAN+rVV10 at one k-point, without spin. A cell counts as relaxed if no force is over 0.15 eV/Å. A learned potential proposes how the ions follow a strain or a field, and directions in which it slides are pinned. That can leave one cell's modulus a fifth too high. The moduli are Voigt's averages, an upper bound. Neighbours are counted within 1.32 times the cation's usual distance to its three nearest anions, and their means are over the cations. The mean bond length averages each kind of bond's median. The formation energy is from the elements' crystals and molecules, whose runs had their own cutoff and k-meshes, with no correction. The electrons' responses are plain r²SCAN's. ε∞ is from our DFT code, by perturbation theory on a 3×3×3 mesh, with the cells as VASP had relaxed them. The ions' part of κ is VASP's, with Born charges from a finite field at one k-point. The spectrum is VASP's, of independent electrons on a 3×3×3 mesh, with the empty bands raised by HSE06's shift. Tauc's line is fitted where α is 30,000 to 200,000 per cm, and no gap is given where it ends well below the cells' lowest transitions. The index is at 633 nm, from our DFT code's ε∞, with that spectrum's dispersion.", "check_against_measurements": {"summary": "Against measurements on dense films and bulk glasses of oxides and oxynitrides, this method's mean error, and its root-mean-square error in a change, were: density 1% low and 5% (45 cases); Young's modulus 18% low and 21% (29 cases); index 1% high and 3% (34 cases); dielectric constant κ 3% low and 37% (76 cases); Tauc gap 13% low and 23% (31 cases, and 1 with no value). Over amorphous materials of all sorts, they were 1% high and 2% for 50 bond lengths, and 1% high and 13% for 53 coordination numbers. No formation energy or thermal conductivity was compared. Those cases had ε∞ from VASP's finite field at one k-point, so the index and κ with our DFT code's ε∞ haven't been compared with measurements.", "properties": {"density": {"bar": "met", "least_change_taken_as_resolved": "12%"}, "Young's modulus": {"bar": "missed, with an error in a change of 21% (23% among films), against a bar of 11% and 64% for predicting no change", "least_change_taken_as_resolved": "26%"}, "refractive index": {"bar": "missed, with an error in a change of 4.1% among films, against a bar of 3.5% and 19% for predicting no change", "least_change_taken_as_resolved": "7%"}, "dielectric constant κ": {"bar": "missed, with an error in a change of 37% (45% among films), against a bar of 15% and 90% for predicting no change", "least_change_taken_as_resolved": "57%"}, "mean bond length": {"bar": "missed, with an error in a change of 2.7% among films, against a bar of 2% and 22% for predicting no change", "least_change_taken_as_resolved": "4%"}, "mean coordination number": {"bar": "missed, with an error in a change of 13% (15% among films), against a bar of 10% and 69% for predicting no change", "least_change_taken_as_resolved": "17%"}}}, "atoms_in_the_cell": {"In": 22, "O": 65, "Sn": 16}, "density_g_per_cm3": 6.731, "youngs_modulus_gpa": 120.992, "mean_coordination": 5.842, "mean_bond_length_angstrom": 2.122, "formation_energy_ev_per_atom": -1.782, "static_dielectric_constant": 15.345, "refractive_index": 2.156, "bulk_modulus_gpa": 117.795, "shear_modulus_gpa": 45.526, "electronic_dielectric_constant": 4.379, "hse06_gap_between_levels_at_gamma_ev": 2.105, "failures": [], "structure_from_the_learned_potential": {"cubic_cell_side_angstrom": 11.061, "positions_angstrom": {"In": [[3.044, 6.016, 8.877], [10.702, 2.61, 3.337], [6.252, 10.748, 5.969], [7.384, 6.413, 3.31], [2.281, 4.171, 1.309], [5.254, 3.503, 6.831], [9.169, 4.416, 0.979], [8.205, 9.072, 8.565], [0.315, 4.097, 9.26], [1.852, 3.641, 5.947], [2.412, 0.582, 3.449], [5.798, 0.392, 9.829], [7.436, 3.369, 9.311], [3.119, 0.22, 7.704], [4.71, 7.029, 5.582], [0.033, 6.676, 7.302], [1.146, 1.416, 0.438], [4.708, 1.826, 1.754], [0.087, 9.881, 1.738], [4.423, 4.354, 3.553], [9.122, 8.593, 5.37], [2.899, 7.465, 2.53]], "O": [[10.175, 1.224, 10.926], [8.03, 6.797, 5.277], [4.282, 4.425, 8.598], [0.87, 0.242, 8.153], [7.641, 6.27, 1.014], [2.219, 8.038, 0.596], [9.359, 7.728, 3.159], [3.984, 3.191, 0.313], [4.629, 6.982, 10.079], [0.516, 0.786, 2.358], [6.292, 0.664, 0.909], [2.247, 10.701, 5.788], [3.692, 7.425, 7.412], [9.991, 9.887, 9.16], [1.913, 5.284, 10.546], [5.343, 9.051, 5.003], [3.307, 2.272, 7.338], [2.811, 7.476, 4.649], [6.54, 7.791, 8.349], [7.938, 9.79, 6.626], [9.69, 5.073, 6.996], [10.285, 5.372, 10.583], [3.674, 0.76, 9.723], [3.54, 5.551, 2.11], [2.865, 9.436, 9.109], [6.03, 3.071, 2.991], [1.107, 1.757, 4.712], [1.421, 5.115, 7.7], [1.156, 10.326, 10.889], [0.332, 2.666, 6.965], [1.617, 2.624, 9.88], [9.165, 7.509, 7.549], [4.507, 0.422, 3.471], [1.575, 9.405, 3.186], [0.768, 7.372, 9.305], [6.875, 8.416, 2.489], [10.7, 10.054, 5.16], [5.099, 9.576, 10.422], [7.507, 3.688, 7.198], [3.045, 2.791, 2.856], [0.428, 4.396, 4.416], [3.73, 4.342, 5.504], [0.882, 6.254, 2.147], [5.722, 2.291, 8.916], [7.917, 0.468, 9.716], [7.686, 8.473, 10.561], [5.895, 5.599, 6.607], [4.19, 9.046, 1.935], [5.12, 10.425, 7.738], [0.258, 3.406, 1.441], [7.137, 10.978, 3.951], [5.455, 6.147, 3.834], [7.884, 3.017, 0.208], [10.408, 8.207, 0.667], [0.956, 8.59, 7.114], [2.997, 0.498, 1.233], [9.077, 2.622, 4.847], [7.527, 5.454, 9.218], [9.575, 2.92, 8.879], [8.743, 1.977, 2.479], [6.181, 1.813, 5.715], [9.056, 4.984, 2.976], [9.035, 10.315, 1.534], [11.031, 7.278, 5.172], [9.47, 0.976, 7.025]], "Sn": [[0.849, 9.359, 9.006], [8.313, 1.018, 0.764], [5.595, 9.806, 3.138], [10.638, 6.051, 3.642], [7.339, 1.941, 4.008], [0.642, 6.762, 0.162], [4.714, 8.588, 8.662], [7.78, 5.96, 7.152], [9.847, 0.836, 9.008], [6.594, 6.789, 10.341], [0.303, 0.625, 6.193], [9.403, 3.098, 6.749], [8.504, 8.379, 1.327], [1.424, 8.86, 5.175], [3.228, 9.803, 0.21], [3.655, 2.752, 9.443]]}}, "structure_relaxed_by_dft": {"cubic_cell_side_angstrom": 11.047, "positions_angstrom": {"In": [[3.035, 6.007, 8.864], [10.702, 2.598, 3.332], [6.245, 10.751, 5.959], [7.361, 6.396, 3.293], [2.276, 4.171, 1.313], [5.238, 3.499, 6.82], [9.158, 4.391, 0.988], [8.194, 9.074, 8.545], [0.316, 4.093, 9.264], [1.846, 3.64, 5.942], [2.419, 0.574, 3.459], [5.792, 0.379, 9.813], [7.419, 3.369, 9.292], [3.116, 0.215, 7.694], [4.707, 7.032, 5.579], [0.02, 6.67, 7.295], [1.148, 1.415, 0.448], [4.702, 1.825, 1.758], [0.078, 9.864, 1.752], [4.418, 4.349, 3.557], [9.101, 8.597, 5.334], [2.898, 7.458, 2.534]], "O": [[10.166, 1.222, 10.915], [8.012, 6.796, 5.251], [4.276, 4.418, 8.585], [0.869, 0.25, 8.146], [7.626, 6.247, 1.009], [2.225, 8.019, 0.589], [9.371, 7.741, 3.149], [3.982, 3.193, 0.312], [4.625, 6.963, 10.071], [0.515, 0.778, 2.37], [6.282, 0.647, 0.915], [2.255, 10.678, 5.779], [3.681, 7.415, 7.404], [9.98, 9.876, 9.147], [1.908, 5.272, 10.533], [5.338, 9.05, 4.995], [3.302, 2.264, 7.322], [2.809, 7.467, 4.656], [6.531, 7.783, 8.323], [7.928, 9.781, 6.602], [9.672, 5.075, 6.948], [10.264, 5.365, 10.584], [3.664, 0.747, 9.722], [3.53, 5.546, 2.119], [2.862, 9.417, 9.094], [6.036, 3.08, 2.989], [1.115, 1.757, 4.717], [1.41, 5.107, 7.69], [1.156, 10.313, 10.886], [0.33, 2.664, 6.966], [1.616, 2.613, 9.866], [9.145, 7.501, 7.541], [4.514, 0.43, 3.488], [1.576, 9.381, 3.183], [0.764, 7.359, 9.291], [6.867, 8.403, 2.486], [10.688, 10.05, 5.144], [5.096, 9.553, 10.42], [7.491, 3.684, 7.178], [3.041, 2.784, 2.862], [0.43, 4.387, 4.407], [3.72, 4.346, 5.503], [0.872, 6.245, 2.144], [5.712, 2.278, 8.909], [7.911, 0.456, 9.695], [7.685, 8.456, 10.54], [5.881, 5.598, 6.598], [4.179, 9.047, 1.944], [5.126, 10.409, 7.735], [0.264, 3.39, 1.43], [7.15, 10.969, 3.937], [5.439, 6.145, 3.828], [7.865, 3.006, 0.203], [10.393, 8.198, 0.657], [0.942, 8.589, 7.11], [3.001, 0.5, 1.243], [9.08, 2.601, 4.844], [7.519, 5.451, 9.199], [9.561, 2.927, 8.873], [8.744, 1.988, 2.466], [6.174, 1.823, 5.7], [9.036, 4.978, 2.983], [9.016, 10.302, 1.529], [11.016, 7.271, 5.171], [9.452, 0.973, 7.019]], "Sn": [[0.848, 9.349, 9.004], [8.304, 1.013, 0.759], [5.597, 9.805, 3.128], [10.623, 6.043, 3.643], [7.343, 1.943, 3.999], [0.638, 6.753, 0.161], [4.707, 8.573, 8.654], [7.766, 5.963, 7.127], [9.844, 0.839, 8.999], [6.589, 6.778, 10.328], [0.298, 0.626, 6.187], [9.39, 3.099, 6.743], [8.496, 8.365, 1.321], [1.421, 8.849, 5.173], [3.224, 9.793, 0.215], [3.652, 2.741, 9.432]]}}, "run_times": ["r²SCAN response to a field in our DFT code, 4 runs (100 to 103 atoms): 28 to 44 s each on one H100."]}